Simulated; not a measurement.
{"formula": "NbMn2", "space_group": "P6_3/mmc", "property": "relaxed structure and ground state", "method": {"name": "r²SCAN", "program": "VASP 6.6.1", "in_general": "The crystal is relaxed with density functional theory in VASP, a plane-wave PAW code, using r²SCAN, a meta-GGA functional, with spin. DFT starts from a learned potential's guess (PET-MAD or PET-OMat) where that lies near the starting structure, and from the starting structure too where the guess goes far. A few collinear magnetic orders are tried wherever a moment survives, and the relaxation keeps the starting symmetry unless such an order lowers it. All this is at 0 K, for perfectly ordered crystals, without zero-point energy, spin–orbit coupling, a Hubbard U or long-range dispersion forces. VASP gives the energies, forces and stresses, and our own optimiser moves the atoms and the cell, with the stress corrected for the finite cutoff.", "caveats": ["In our tests r²SCAN made most magnetic metals' net moments too large, a few by over half. A weak moment can be several times too large, and even a large one may not be real."]}, "notes": ["In our tests r²SCAN made most magnetic metals' net moments too large, a few by over half. A weak moment can be several times too large, and even a large one may not be real."], "caution": "Some of these results are doubtful; see the notes after them.", "structure": {"cell": {"a": 5.033, "c": 8.052}, "sites": [["Nb", "4f", "1/3", "2/3", 0.0692], ["Mn", "2a", 0, 0, 0], ["Mn", "6h", 0.8282, 0.6564, 0.25]], "relaxed_in": "r²SCAN", "starting_structure": "a calculated one from the Materials Project", "before_relaxation": {"space_group": "P6_3/mmc", "cell": {"a": 5.088, "c": 7.937}, "sites": [["Nb", "4f", "1/3", "2/3", 0.0601], ["Mn", "2a", 0, 0, 0], ["Mn", "6h", 0.8302, 0.6604, 0.25]]}}, "values": {"volume_Å3_per_atom": 14.72, "density_g_per_cm3": 7.63, "formation_energy_eV_per_atom": -0.051, "cohesive_energy_eV_per_atom": 4.34, "band_gap_eV": 0.0, "magnetic_order": "antiferromagnetic", "net_spin_moment_μB_per_formula_unit": 0.0, "largest_atomic_spin_moment_μB": 3.0}, "notes_on_the_results": {"notes": ["Relaxed NbMn₂: space group P6_3/mmc, 12 atoms in the primitive cell, 14.72 Å³ per atom, 7.63 g/cm³", "Neighbours: Nb has 12 Mn (6 at 2.91, 3 at 2.93 and 3 at 2.96 Å) and 4 Nb (1 at 2.91 and 3 at 3.11 Å). Mn1 has 6 Mn at 2.51 Å and 6 Nb at 2.96 Å [icosahedron]. Mn2 has 6 Mn (2 at 2.44, 2 at 2.51 and 2 at 2.59 Å) and 6 Nb (4 at 2.91 and 2 at 2.93 Å) [icosahedron].", "Formation energy: −0.051 eV per atom, from bcc Nb (space group Im-3m) and antiferromagnetic δ-Mn (space group Im-3m, lower in r²SCAN than its usual form).", "Cohesive energy: 4.34 eV per atom, from free atoms. The elements' own are Nb 6.40, Mn 3.23. These all leave out spin–orbit coupling, which usually lowers a free atom's energy more than a bound one's, and so would probably lower the crystal's cohesive energy by up to about 0.03 eV per atom.", "Magnetism: antiferromagnetic, with no net moment. Spins are opposed in 2/3 of the Mn2–Mn2 pairs at 2.44 Å and in all of the Mn1–Mn2 pairs at 2.51 Å. The moments within atomic spheres, whose radii are about 0.4 of each atom's shortest bond and so grow with it, are Mn1 ±2.92, Mn2 ±2.99 μB.", "This is the lowest state found from 25 collinear starts (one more did not converge). On the structure relaxed from parallel spins, rougher runs with fewer k-points give the states these energies in meV per Mn, by the share of pairs that are opposed: this order (all of Mn1–Mn2 at 2.47 Å, 2/3 of Mn2–Mn2 at 2.48 Å and none at 4.22 Å), −51; 2/3 of Mn1–Mn2 at 2.47 Å, 2/3 of Mn2–Mn2 at 2.48 Å and 1/3 at 4.22 Å, −2.2; 5/6 of Mn1–Mn2 at 2.47 Å, 1/3 of Mn2–Mn2 at 2.48 Å and 1/3 at 4.22 Å, 0.0; all of Mn1–Mn2 at 2.47 Å, none of Mn2–Mn2 at 2.48 Å and none at 4.22 Å, 0. With each relaxed and with the full k-points, this state lies 94 meV per Mn below the state that parallel spins led to. Some spins of a parallel start turned over by themselves, so there is no relaxed parallel state to compare with. The list leaves out further states, from +11.9 up.", "By our own fit to the orders' energies, the couplings compete. So a non-collinear order, which this search leaves out, may be lower.", "This order strains the crystal by up to 1.3% and shifts atoms by up to 0.08 Å, which is averaged out in the structure above.", "Band gap (r²SCAN): none, so it is a metal. The density of states at the Fermi level, averaged over about 0.1 eV, is 0.78 per eV per atom."], "on_the_method": {"caveats": ["By our own fit to the orders' energies, the couplings compete. So a non-collinear order, which this search leaves out, may be lower."]}}, "run_times": {"this_calculation": ["VASP, r²SCAN single point, 9 runs (12 atoms, light settings): from 5.9 min (48 k-points, spin-polarised) to 2.5 h (196 k-points, spin-polarised) on 4 vCPUs (AMD EPYC), summing to 4.6 h.", "VASP, r²SCAN single point, 21 runs (spin-polarised): from 7.9 min (12 atoms, 196 k-points, light settings) to 53 min (24 atoms, 144 k-points) on 16 vCPUs, summing to 5.7 h.", "The learned potential PET-OMat, finite-difference Hessian to precondition DFT's relaxation, 7 runs: from 8 s to 12 s (both of those: 12 atoms) on 4 vCPUs, summing to 70 s.", "VASP, r²SCAN relaxation, with its SCF unconverged (12 atoms, 196 k-points, spin-polarised): 1.7 h on 16 vCPUs (AMD EPYC).", "VASP, check of an input that wasn't run, unfinished: 2 s on 16 vCPUs (AMD EPYC).", "VASP, r²SCAN relaxation, 6 runs (12 atoms, spin-polarised): from 25 min (144 k-points, 4 steps) to 3.5 h (196 k-points, 8 steps) on 16 vCPUs, summing to 8.3 h.", "VASP, r²SCAN relaxation (24 atoms, 60 k-points, spin-polarised, 8 steps): 1.9 h on 32 vCPUs (AMD EPYC).", "VASP, r²SCAN single point, unfinished (24 atoms, 96 k-points, spin-polarised, light settings): 6.0 h on 16 vCPUs (Intel Xeon).", "VASP, r²SCAN single point with band energies (24 atoms, 144 k-points, bands at 87 k-points, spin-polarised): 94 min on 32 vCPUs (AMD EPYC).", "Together these used 476 vCPU-hours."]}}